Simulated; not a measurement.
{"formula": "KAg2RhCl8", "space_group": "P-1", "property": "effective masses", "method": {"name": "r²SCAN+rVV10 without spin–orbit coupling or phonons, as the bare bands' conductivity masses, averaged over each edge's carriers at 300 K", "program": "The DFT code and BoltzTraP2 26.3.1", "known_error": "Our tests don't cover masses that fail their checks, or that are from a gap under 0.1 eV."}, "notes": ["Carrier masses, by BoltzTraP2 on the DFT code's bands in r²SCAN+rVV10 without spin–orbit coupling, whose gap is 0.07 eV. They are averaged over the carriers in all of a band edge's valleys at 300 K, with one relaxation time. The figures in these notes are only a guide, and aren't given as values.", "The remaining notes are on the crystal's structure and ground state.", "r²SCAN+rVV10 can choose the wrong magnetic order, or give one to a crystal that really has none."], "caution": "Some of these results are doubtful; see the notes after them.", "values": {"electron_mass_mₑ": null, "hole_mass_mₑ": null}, "structure": {"cell": {"a": 6.296, "b": 6.403, "c": 8.334, "alpha": 73.65, "beta": 64.75, "gamma": 69.45}, "sites": [["K", "1a", 0, 0, 0], ["Ag", "2i", 0.4582, 0.3996, 0.2482], ["Rh", "1b", 0, 0, 0.5], ["Cl", "2i", 0.1998, 0.6834, 0.6508], ["Cl", "2i", 0.1963, 0.2225, 0.536], ["Cl", "2i", 0.2323, 0.4843, 0.0482], ["Cl", "2i", 0.3258, 0.9043, 0.2323]], "relaxed_in": "r²SCAN+rVV10", "starting_structure": "a calculated one from the Alexandria database"}, "ground_state": {"method": "r²SCAN+rVV10", "program": "dft", "energy_above_hull_meV_per_atom": 71, "magnetic_order": "antiferromagnetic"}, "notes_on_the_results": {"notes": ["Electrons: 0.51 mₑ at 5° from a, 1.07 at 5° from [01−1] and 34.5 at 16° from [1−1−1], with a harmonic mean of 1.03. Their density-of-states mass, with all bands and valleys, is 2.08 mₑ. At the edge's own wavevector, the next band of its spin lies 0.33 eV higher. Among the states within 0.1 eV of the edge, that vertical distance falls to about 0.19 eV.", "Holes: 1.53 mₑ at 14° from a, 4.52 at 21° from [01−1] and 11.0 at 10° from [1−1−1], with a harmonic mean of 3.11. Their density-of-states mass, with all bands and valleys, is 4.90 mₑ. At the edge's own wavevector, the next band of its spin lies 0.19 eV lower. Among the states within 0.1 eV of the edge, that vertical distance falls to about 0.01 eV.", "The magnetic cell is twice as large as the crystal's primitive cell. That folds the bands, so the next band can be the same one, brought from another wavevector.", "With a gap under 0.1 eV the masses are unsure, since a slight error in the levels could close it, or change a light mass greatly.", "The remaining notes are on the crystal's structure and ground state.", "The crystal's relaxation moved far from the starting structure.", "In r²SCAN+rVV10, a gap as narrow as this crystal's is often half the real one, or less."]}, "run_times": {"this_property": ["r²SCAN+rVV10 single point with band energies, 6 runs (24 atoms, 192 k-points, spin-polarised): from 1.8 min (bands at 53 k-points) to 6.3 min (bands at 269 k-points) on 16 vCPUs, summing to 20 min.", "BoltzTraP2, band interpolation and Boltzmann transport (24 atoms, 16 bands, 579 irreducible k-points): 11 s on 4 vCPUs (AMD EPYC).", "Together these used 5.4 vCPU-hours."]}}